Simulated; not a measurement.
{"formula": "Fe2AuAl3", "space_group": "P4/mmm", "property": "Bader charges", "method": {"name": "r²SCAN, with Bader's analysis of the density", "program": "our DFT code", "known_error": "In our tests on over 100 crystals, our DFT code's and VASP's mean charges of an element differed by 0.01 e in the median, and by about 0.3 e at most, in perchlorates, where our DFT code's match a calculation with all the electrons."}, "notes": ["Sites are numbered by element in the order of the structure's list, and are given only where an element's atoms differ by 0.05 e or more.", "A Bader charge is not an oxidation state: in a salt it's usually smaller, and in an alloy it also counts how the atoms share the space.", "Our own script averages the atoms' charges, and gives any maximum of the density on a bond between two like atoms of a non-metal or metalloid to those atoms.", "Electrons between the atoms, as in an electride, count as an atom's unless the density has a maximum there.", "The values leave out spin–orbit coupling.", "The remaining notes are on the crystal's structure and ground state.", "r²SCAN puts the magnetic metals Cr, Fe and Co too low in energy beside many of their compounds, so one that has been made can seem unstable, most of all where that element is among its competing phases.", "r²SCAN can give a metal moments that are too large, or that the real one lacks, and can choose the wrong order."], "structure": {"cell": {"a": 2.972, "c": 9.06}, "sites": [["Fe", "2g", 0, 0, 0.34], ["Au", "1a", 0, 0, 0], ["Al", "1d", 0.5, 0.5, 0.5], ["Al", "2h", 0.5, 0.5, 0.1982]], "relaxed_in": "r²SCAN", "starting_structure": "a calculated one from the Alexandria database"}, "values": {"mean_charges_e": {"Fe": -1.8, "Au": -1.49, "Al": 1.7}, "charges_of_unlike_sites_e": {"Al1": 1.64, "Al2": 1.73}, "mean_basin_volumes_Å3": {"Fe": 18.5, "Au": 22.9, "Al": 6.7}}, "ground_state": {"method": "r²SCAN", "program": "our DFT code", "energy_above_hull_meV_per_atom": 119, "magnetic_order": "antiferromagnetic"}, "run_times": {"this_property": ["Our DFT code, r²SCAN single point with Bader charges (12 atoms, 576 k-points, spin-polarised): 25 s on 16 vCPUs (AMD EPYC)."]}}